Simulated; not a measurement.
{"formula": "Ga2Se3", "space_group": "I4_1md", "property": "Seebeck coefficient against doping and temperature", "of": {"carriers": "holes"}, "method": {"name": "Boltzmann equation at a constant relaxation time, on r²SCAN's bands with spin–orbit coupling and without rVV10", "program": "The DFT code and BoltzTraP2 26.3.1", "known_error": "In our only tests with gaps over 1 eV in r²SCAN, on three oxides and TiCoSb, whose gaps reach 2.2 eV, it fell short of all 14 measured coefficients, typically by a third."}, "notes": ["BoltzTraP2 interpolated the bands from 140 k-points that symmetry leaves distinct, and misses further points near the edges by about 1 meV.", "Each mass is that of one parabolic band with as many holes and the same conductivity or Seebeck coefficient.", "The values without an axis are for grains of all orientations side by side.", "While one sign of carrier conducts, the coefficient depends on how the relaxation time changes with energy, and not on its length. The second set of values has scattering in proportion to the density of states, which in doped crystals missed measurements by more, nearly always falling short, and sometimes had the wrong sign.", "Doping only moves the Fermi level in the static crystal's bands, which is crude at 10²¹ per cm³. Phonon drag and polarons are left out, and whether the crystal can be so doped or so heated isn't calculated.", "The remaining notes are on the crystal's structure and ground state.", "The gap in r²SCAN+rVV10 is typically 20 to 30% too narrow, by our tests."], "caution": "The crystal's structure or ground state is in some doubt; see the notes after the results.", "structure": {"cell": {"a": 7.072, "c": 10.95}, "sites": [["Ga", "8b", 0, 0.2328, 0], ["Se", "4a", 0, 0, 0.6212], ["Se", "8b", 0, 0.2454, 0.22]], "relaxed_in": "r²SCAN+rVV10", "starting_structure": "a calculated one from the Open Quantum Materials Database"}, "values": {"net_doping_per_cm3": [1e+18, 1e+19, 1e+20, 1e+21], "seebeck_coefficient_microvolt_per_K": {"300 K": [456, 267, 130, 56], "600 K": [606, 410, 234, 102], "900 K": [686, 489, 298, 134]}, "seebeck_coefficient_with_scattering_by_density_of_states_microvolt_per_K": {"300 K": [364, 176, 46, 18], "600 K": [489, 294, 124, 34], "900 K": [570, 373, 188, 55]}, "seebeck_coefficient_by_axis_microvolt_per_K": {"a": {"300 K": [452, 263, 129, 59], "600 K": [606, 410, 235, 105], "900 K": [688, 491, 301, 137]}, "c": {"300 K": [482, 292, 141, 42], "600 K": [609, 412, 228, 78], "900 K": [671, 473, 280, 107]}}, "conductivity_over_relaxation_time_1e18_per_ohm_m_s": {"300 K": [0.037, 0.36, 2.8, 23], "600 K": [0.028, 0.27, 2.6, 21], "900 K": [0.023, 0.23, 2.2, 19]}, "conductivity_over_relaxation_time_by_axis_1e18_per_ohm_m_s": {"a": {"300 K": [0.049, 0.47, 3.6, 30], "600 K": [0.036, 0.35, 3.3, 28], "900 K": [0.03, 0.3, 2.9, 25]}, "c": {"300 K": [0.014, 0.13, 1.3, 9.1], "600 K": [0.012, 0.12, 1.1, 8.0], "900 K": [0.0094, 0.093, 0.9, 6.7]}}, "fermi_level_below_the_valence_band_top_eV": {"300 K": [-0.07, -0.01, 0.08, 0.26], "600 K": [-0.22, -0.1, 0.04, 0.24], "900 K": [-0.4, -0.22, -0.03, 0.2]}, "conductivity_mass_in_electron_masses": {"300 K": [0.75, 0.79, 1.0, 1.2], "600 K": [1.0, 1.0, 1.1, 1.3], "900 K": [1.2, 1.2, 1.3, 1.5]}, "seebeck_mass_in_electron_masses": {"300 K": [0.74, 0.78, 1.1, 1.9], "600 K": [1.2, 1.2, 1.4, 1.8], "900 K": [1.5, 1.5, 1.6, 1.7]}, "highest_power_factor_over_relaxation_time_1e10_W_per_m_K2_s": {"300 K": 7.5, "600 K": 22, "900 K": 34}, "doping_at_that_power_factor_per_cm3": {"300 K": 6e+20, "600 K": 7e+20, "900 K": 7e+20}, "seebeck_coefficient_at_that_power_factor_microvolt_per_K": {"300 K": 71, "600 K": 120, "900 K": 154}, "with_a_coefficient_of_at_least_100_microvolt_per_K": {"highest_power_factor_over_relaxation_time_1e10_W_per_m_K2_s": {"300 K": 6.4}, "doping_at_that_power_factor_per_cm3": {"300 K": 3e+20}, "seebeck_coefficient_at_that_power_factor_microvolt_per_K": {"300 K": 101}}, "gap_of_these_bands_eV": 2.22}, "ground_state": {"method": "r²SCAN+rVV10", "program": "dft", "energy_above_hull_meV_per_atom": 27, "magnetic_order": "none"}, "notes_on_the_results": {"notes": ["The bands have a gap of 2.22 eV, against a gap of 2.32 eV without spin–orbit coupling.", "Within 0.3 eV of their top, the valence bands have maxima at Γ (one valley) and at Γ (one valley, 0.13 eV lower).", "The highest power factor is sought among the dopings of 10¹⁷ to 10²¹ per cm³ that give the coefficient the carriers' own sign, and leave the Fermi level within 0.5 eV of the gap. At 300 K its coefficient is under 100 μV/K in size, so the carriers' own conduction of heat would leave a poor thermoelectric.", "The remaining notes are on the crystal's structure and ground state.", "The crystal lies 27 meV per atom above another structure of this formula, a measured one (COD 2020137) in space group Cc."]}, "run_times": {"this_property": ["r²SCAN single point, 2 runs (10 atoms): 11 s (75 k-points) and 15 s (144 k-points) on 4 vCPUs (AMD EPYC).", "r²SCAN single point with band energies, 2 runs (10 atoms, 75 k-points): 15 s (bands at 18 k-points) and 20 s (bands at 42 k-points) on 4 vCPUs (AMD EPYC).", "r²SCAN+SOC single point with band energies, 3 runs (10 atoms, 75 k-points): from 20 s (bands at 22 k-points) to 64 s (bands at 89 k-points) on 16 vCPUs (AMD EPYC), summing to 2.0 min.", "BoltzTraP2, band interpolation and Boltzmann transport (10 atoms, 18 bands, 140 irreducible k-points): 6 s on 4 vCPUs (AMD EPYC).", "BoltzTraP2, band interpolation and search for valleys (10 atoms, 18 bands, 140 irreducible k-points): 3 s on 4 vCPUs (AMD EPYC).", "Together these used 36 vCPU-minutes."]}}